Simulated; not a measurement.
{"material": "amorphous Nb₅₄Ti₄₆ oxide", "family": "optical oxide films and glasses", "design": {"base": "Ti", "second": "Nb", "second_percent": 54, "third": null, "third_percent": 0, "fourth": null, "fourth_percent": 0}, "nominal_atomic_percent": {"Nb": 16.51, "O": 69.42, "Ti": 14.07}, "method": "One cell of this glass, which learned potentials quenched from the melt and DFT then relaxed. One cell's values scatter about the glass's. Springs kept the hot anions from pairing. So fast a quench leaves more disorder than a real glass has, and the composition may really crystallise or unmix. VASP then calculated the cells in r²SCAN+rVV10 at one k-point, without spin. A cell counts as relaxed if no force is over 0.15 eV/Å. A learned potential proposes how the ions follow a strain or a field, and directions in which it slides are pinned. That can leave one cell's modulus a fifth too high. The moduli are Voigt's averages, an upper bound. Neighbours are counted within 1.32 times the cation's usual distance to its three nearest anions, and their means are over the cations. The mean bond length averages each kind of bond's median. The formation energy is from the elements' crystals and molecules, whose runs had their own cutoff and k-meshes, with no correction. The electrons' responses are plain r²SCAN's. The spectrum is of independent electrons on a finer mesh, with the empty bands raised by HSE06's shift. Tauc's line is fitted where α is 30,000 to 200,000 per cm, and no gap is given where it ends well below the cells' lowest transitions. The index is at 633 nm, from ε∞ in a finite field, with that spectrum's dispersion.", "check_against_measurements": {"summary": "Against measurements on dense films and bulk glasses of oxides and oxynitrides, this method's mean error, and its root-mean-square error in a change, were: density 1% low and 5% (45 cases); Young's modulus 18% low and 21% (29 cases); index 1% high and 3% (34 cases); dielectric constant κ 3% low and 37% (76 cases); Tauc gap 13% low and 23% (31 cases, and 1 with no value). Over amorphous materials of all sorts, they were 1% high and 2% for 50 bond lengths, and 1% high and 13% for 53 coordination numbers. No formation energy or thermal conductivity was compared.", "properties": {"density": {"bar": "met", "least_change_taken_as_resolved": "12%"}, "Young's modulus": {"bar": "missed, with an error in a change of 21% (23% among films), against a bar of 11% and 64% for predicting no change", "least_change_taken_as_resolved": "26%"}, "refractive index": {"bar": "missed, with an error in a change of 4.1% among films, against a bar of 3.5% and 19% for predicting no change", "least_change_taken_as_resolved": "7%"}, "dielectric constant κ": {"bar": "missed, with an error in a change of 37% (45% among films), against a bar of 15% and 90% for predicting no change", "least_change_taken_as_resolved": "57%"}, "Tauc gap": {"bar": "missed, with an error in a change of 23%, against a bar of 9% and 39% for predicting no change", "least_change_taken_as_resolved": "26%"}, "mean bond length": {"bar": "missed, with an error in a change of 2.7% among films, against a bar of 2% and 22% for predicting no change", "least_change_taken_as_resolved": "4%"}, "mean coordination number": {"bar": "missed, with an error in a change of 13% (15% among films), against a bar of 10% and 69% for predicting no change", "least_change_taken_as_resolved": "17%"}}}, "atoms_in_the_cell": {"Nb": 16, "O": 68, "Ti": 14}, "density_g_per_cm3": 4.261, "youngs_modulus_gpa": 109.279, "mean_coordination": 5.667, "mean_bond_length_angstrom": 1.956, "formation_energy_ev_per_atom": -3.053, "static_dielectric_constant": 27.684, "refractive_index": 2.314, "tauc_gap_ev": 4.108, "bulk_modulus_gpa": 100.372, "shear_modulus_gpa": 41.439, "electronic_dielectric_constant": 5.053, "hse06_gap_between_levels_at_gamma_ev": 3.955, "failures": [], "structure_from_the_learned_potential": {"cubic_cell_side_angstrom": 10.79, "positions_angstrom": {"Nb": [[6.296, 7.843, 8.995], [1.379, 5.835, 1.146], [3.72, 10.302, 7.317], [7.047, 1.101, 6.226], [8.28, 9.8, 3.827], [6.357, 4.4, 1.837], [1.495, 5.513, 8.175], [9.01, 5.228, 10.022], [3.295, 3.575, 0.099], [4.086, 6.694, 3.042], [6.394, 1.01, 2.328], [9.471, 2.911, 7.741], [0.702, 8.835, 8.554], [0.582, 9.158, 2.775], [9.061, 9.67, 0.49], [0.687, 5.962, 4.522]], "O": [[10.135, 10.673, 3.934], [5.034, 8.154, 10.511], [7.496, 8.918, 8.142], [8.604, 0.428, 10.272], [6.977, 2.413, 0.927], [1.641, 3.728, 7.305], [6.059, 5.278, 5.632], [2.126, 9.286, 7.366], [3.13, 6.158, 7.68], [9.609, 5.466, 4.567], [0.157, 2.063, 8.394], [2.109, 4.122, 1.536], [3.409, 0.554, 8.96], [5.038, 4.374, 0.486], [2.025, 10.29, 3.056], [0.087, 10.583, 1.174], [1.764, 2.12, 10.537], [8.015, 10.211, 5.855], [0.919, 10.617, 9.345], [0.632, 7.938, 4.158], [10.439, 5.975, 0.118], [6.475, 2.761, 5.588], [6.721, 9.012, 3.072], [3.632, 10.189, 5.377], [3.281, 6.438, 1.007], [8.689, 8.205, 4.735], [5.865, 1.239, 9.47], [3.466, 3.271, 9.064], [10.065, 8.8, 10.042], [2.594, 1.453, 6.852], [8.478, 4.14, 6.616], [2.283, 6.191, 3.236], [8.243, 4.754, 1.127], [3.869, 2.331, 4.635], [9.776, 2.017, 5.947], [8.378, 3.382, 9.536], [4.243, 7.119, 4.897], [1.51, 1.595, 4.503], [5.902, 2.853, 2.977], [0.933, 6.139, 6.281], [7.493, 8.571, 0.259], [2.262, 8.126, 9.726], [4.137, 1.954, 0.774], [10.785, 5.525, 2.479], [8.248, 6.755, 6.757], [7.51, 4.777, 3.541], [4.741, 0.462, 3.089], [0.377, 6.956, 8.561], [7.689, 6.4, 9.568], [7.203, 0.772, 4.143], [10.238, 9.054, 7.156], [4.819, 4.9, 3.183], [1.299, 4.131, 4.624], [1.341, 7.97, 1.472], [4.255, 8.422, 2.241], [4.836, 9.085, 8.086], [3.783, 4.418, 5.806], [9.738, 2.861, 3.148], [5.782, 10.521, 0.898], [1.903, 5.078, 10.061], [3.035, 10.198, 0.468], [9.441, 8.804, 2.278], [8.111, 0.121, 2.024], [10.181, 4.645, 8.549], [7.973, 1.614, 7.869], [6.0, 6.551, 1.893], [5.632, 6.614, 7.839], [5.487, 0.526, 6.795]], "Ti": [[3.209, 8.249, 0.361], [6.071, 8.361, 1.493], [1.465, 0.358, 0.139], [5.204, 3.663, 4.678], [2.363, 3.045, 5.62], [8.626, 8.545, 6.596], [4.556, 0.539, 10.555], [4.522, 6.061, 6.388], [2.079, 2.096, 8.469], [7.948, 5.445, 5.594], [10.495, 1.643, 4.355], [3.236, 0.514, 4.076], [7.468, 1.775, 9.985], [9.227, 4.54, 2.871]]}}, "structure_relaxed_by_dft": {"cubic_cell_side_angstrom": 10.813, "positions_angstrom": {"Nb": [[6.319, 7.899, 9.013], [1.364, 5.868, 1.15], [3.754, 10.377, 7.348], [7.108, 1.113, 6.225], [8.298, 9.807, 3.813], [6.362, 4.382, 1.835], [1.462, 5.518, 8.205], [9.016, 5.246, 10.069], [3.264, 3.568, 0.098], [4.076, 6.682, 3.029], [6.401, 1.009, 2.337], [9.486, 2.922, 7.772], [0.712, 8.871, 8.57], [0.591, 9.188, 2.792], [9.084, 9.704, 0.486], [0.685, 5.979, 4.527]], "O": [[10.166, 10.68, 3.922], [5.047, 8.162, 10.557], [7.545, 8.935, 8.16], [8.619, 0.442, 10.292], [6.994, 2.41, 0.932], [1.597, 3.74, 7.304], [6.067, 5.274, 5.647], [2.169, 9.34, 7.423], [3.1, 6.153, 7.681], [9.621, 5.468, 4.559], [0.147, 2.029, 8.386], [2.1, 4.133, 1.533], [3.406, 0.59, 8.987], [5.026, 4.351, 0.508], [2.017, 10.367, 3.04], [0.088, 10.599, 1.163], [1.745, 2.148, 10.555], [7.982, 10.194, 5.839], [0.968, 10.65, 9.384], [0.677, 7.967, 4.165], [10.454, 6.015, 0.122], [6.523, 2.765, 5.571], [6.765, 8.97, 3.091], [3.626, 10.244, 5.402], [3.299, 6.45, 1.019], [8.828, 8.24, 4.736], [5.87, 1.268, 9.482], [3.426, 3.311, 9.075], [10.106, 8.858, 10.045], [2.653, 1.485, 6.882], [8.544, 4.154, 6.634], [2.261, 6.192, 3.224], [8.255, 4.741, 1.134], [3.848, 2.35, 4.604], [9.678, 1.95, 5.957], [8.405, 3.398, 9.56], [4.21, 7.078, 4.9], [1.471, 1.604, 4.588], [5.899, 2.847, 2.981], [0.895, 6.121, 6.29], [7.505, 8.597, 0.246], [2.243, 8.132, 9.765], [4.119, 1.925, 0.752], [10.797, 5.516, 2.476], [8.234, 6.777, 6.714], [7.522, 4.773, 3.548], [4.765, 0.448, 3.118], [0.362, 6.987, 8.55], [7.705, 6.405, 9.574], [7.257, 0.782, 4.124], [10.276, 9.113, 7.163], [4.839, 4.903, 3.205], [1.323, 4.156, 4.623], [1.36, 7.986, 1.488], [4.288, 8.42, 2.26], [4.886, 9.201, 8.19], [3.818, 4.385, 5.873], [9.767, 2.845, 3.162], [5.795, 10.536, 0.913], [1.902, 5.12, 10.1], [3.053, 10.206, 0.472], [9.483, 8.816, 2.262], [8.125, 0.096, 2.009], [10.225, 4.634, 8.614], [7.969, 1.646, 7.904], [6.03, 6.53, 1.875], [5.627, 6.696, 7.834], [5.535, 0.555, 6.794]], "Ti": [[3.217, 8.263, 0.364], [6.096, 8.343, 1.489], [1.489, 0.365, 0.164], [5.218, 3.666, 4.698], [2.369, 3.07, 5.632], [8.674, 8.565, 6.582], [4.584, 0.52, 10.561], [4.523, 6.065, 6.415], [2.065, 2.105, 8.487], [7.956, 5.433, 5.587], [10.487, 1.617, 4.39], [3.241, 0.531, 4.085], [7.484, 1.789, 9.998], [9.247, 4.525, 2.885]]}}, "run_times": ["melt and quench on the learned potential PET-MAD-S 1.6 (with VASP's single points, to correct its pressure), 6 runs (98 to 102 atoms): 5,476 to 7,797 s each on 4 vCPUs (AMD EPYC, Intel Xeon).", "r²SCAN+rVV10 relaxation in VASP, 6 runs (98 to 102 atoms): 540 to 2,564 s each on 16 vCPUs (AMD EPYC, Intel Xeon).", "r²SCAN response to a field in VASP, 4 runs (98 atoms): 2,027 to 3,340 s each on 16 vCPUs (AMD EPYC).", "r²SCAN+rVV10 force constants in VASP, 4 runs (98 atoms): 759 to 952 s each on 16 vCPUs (AMD EPYC).", "r²SCAN+rVV10 elastic constants in VASP, 6 runs (98 to 102 atoms): 1,088 to 1,974 s each on 16 vCPUs (AMD EPYC).", "HSE06 levels in VASP, 4 runs (98 atoms): 229 to 418 s each on 16 vCPUs (AMD EPYC, Intel Xeon).", "r²SCAN optical spectrum in VASP, 4 runs (98 atoms): 563 to 1,030 s each on 16 vCPUs (AMD EPYC, Intel Xeon)."]}